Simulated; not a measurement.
{"formula": "FeNi12Zn3", "space_group": "P4/mmm", "property": "magnetocrystalline anisotropy and orbital moments", "method": {"name": "r²SCAN with spin–orbit coupling, in the projected form, by second variation, summed by tetrahedra", "program": "dft", "known_error": "On 20 ferromagnetic metals in our tests, given their measured structures and orders, it had the measured easy direction for 16 and the anisotropy constant within a factor of two for 10, but another order can reverse its sign. r²SCAN has no unique form for spins that can tilt. On 60 random magnets with small cells, in the DFT code but with smearing, older PAW data and coarser k-meshes, the spin–orbit part in its multicollinear form, which we trust less, differed from the projected form's by a median of 21%, and had the other sign for 6. In the projected form, second variation came within 10% of self-consistent runs for 56 of the 58 of those that had both."}, "notes": ["These values belong to the calculated collinear order, which may well not be the real one, and another order would have others.", "The anisotropy is for 0 K, and includes the dipolar energy. We haven't tested the orbital moments against measurements.", "An element's sites are numbered as they come in the structure.", "The remaining notes are on the crystal's structure and ground state.", "r²SCAN puts the magnetic metals Cr, Fe and Co too low in energy beside many of their compounds, so one that has been made can seem unstable, most of all where that element is among its competing phases.", "r²SCAN can give a metal moments that are too large, or that the real one lacks, and can choose the wrong order."], "caution": "The crystal's structure or ground state is in some doubt; see the notes after the results.", "structure": {"cell": {"a": 3.53, "c": 14.08}, "sites": [["Fe", "1a", 0, 0, 0], ["Ni", "1c", 0.5, 0.5, 0], ["Ni", "1d", 0.5, 0.5, 0.5], ["Ni", "2h", 0.5, 0.5, 0.2489], ["Ni", "4i", 0, 0.5, 0.1224], ["Ni", "4i", 0, 0.5, 0.3745], ["Zn", "1b", 0, 0, 0.5], ["Zn", "2g", 0, 0, 0.2495]], "relaxed_in": "r²SCAN", "starting_structure": "a calculated one from the Alexandria database"}, "values": {"anisotropy_constant_MJ_per_m3": -0.15, "anisotropy_energy_meV_per_magnetic_atom": -0.013, "easy_plane_at_right_angles_to": "c", "direction_is_clear_of_the_k_point_error": true, "field_that_turns_it_out_of_the_plane_T": 0.6, "spin_magnetisation_T": 0.62, "orbital_moments_μB": {"spins along c": {"Fe": 0.052, "Ni1": 0.039, "Ni2": 0.04, "Ni3": 0.038, "Ni4": 0.039, "Ni5": 0.031}, "spins along a": {"Fe": 0.048, "Ni1": 0.037, "Ni2": 0.029, "Ni3": 0.036, "Ni4": 0.04, "Ni5": 0.035}}}, "ground_state": {"method": "r²SCAN", "program": "dft", "energy_above_hull_meV_per_atom": 14, "magnetic_order": "ferromagnetic", "kind_of_order_is_decided_in_this_method": false}, "notes_on_the_results": {"notes": ["Spin–orbit coupling is added to the collinear state by second variation. In r²SCAN the spin moments within atomic spheres are Fe 3.15, Ni1 0.75, Ni2 0.52, Ni3 0.55, Ni4 0.69, Ni5 0.51, Zn2 −0.03 μB. The magnetic atoms are taken to be those of Fe, Ni1, Ni2, Ni3, Ni4 and Ni5.", "The spins lie in the plane at right angles to c. Along c they cost 0.0126 meV per magnetic atom more, so K = −0.150 MJ/m³, to within about 0.032 from the k-points and how they are summed.", "In meV per magnetic atom, the energy along a less that along c is made of −0.0032 from spin–orbit coupling in second variation with smearing, −0.0031 from removing the smearing and −0.0063 from the dipolar fields between the atoms (without a sample's shape). Half the change in each element's spin–orbit energy is Fe +0.0033, Ni −0.0065, Zn −0.0002. That splits what two elements cause together equally between them, and would add up to the first part if second order were exact. The shares leave out what removing the smearing adds, so they are at best a rough guide to which element causes the anisotropy.", "Orbital moments are means over a site's atoms, projected on orthogonalised (Löwdin) atomic orbitals, in second variation, and positive where parallel to the atom's spin.", "As a magnet it has no easy axis, and so no magnetic hardness.", "The dipolar part is summed over the spin density of the run without spin–orbit coupling. It leaves out each atom's field on itself, taking an atom to be all the points that lie nearest to it.", "In its projected form, r²SCAN sees the spin density only along the direction that is being tested, so a tilt of the spins away from that direction has no exchange field.", "The finest k-mesh has 2,904 points. The directions' energies are summed on it by tetrahedra, which have no smearing but converge more slowly with the k-mesh. The density, the spin and orbital moments and the elements' shares have a Gaussian smearing of 0.1 eV. The PAW data and the cutoff, of 561 eV, are the defaults of the DFT code.", "The remaining notes are on the crystal's structure and ground state.", "The magnetic order is undecided, since the lowest states are too close to rank with confidence."]}, "run_times": {"this_property": ["r²SCAN single point (16 atoms, 363 k-points, spin-polarised): 27 s on 8 vCPUs (Intel Xeon).", "NumPy and SciPy, dipolar sum over the spin density: 6 s on 8 vCPUs (Intel Xeon).", "r²SCAN single point with force-theorem magnetic anisotropy, continued from the converged state (16 atoms, 363 k-points, 2,904-point k-mesh for the non-self-consistent bands, spin-polarised): 5.9 min on 8 vCPUs (Intel Xeon).", "Together these used 52 vCPU-minutes."]}}